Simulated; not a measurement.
{"formula": "La2RhAu3Sn4", "space_group": "P-4m2", "property": "electric field gradients and quadrupole couplings", "method": {"name": "r²SCAN", "program": "dft", "known_error": "These runs use's own PAW data, which differ from the ground state's."}, "notes": ["The gradients are for atoms at rest. Vzz is the tensor's principal value of largest size. A coupling is the size of eQVzz/h, for the isotope's tabulated quadrupole moment Q (Stone, IAEA, INDC(NDS)-0833, 2021). A site's number counts its element's sites in the structure's order.", "Spin–orbit coupling is left out, which can move the gradients at and beside Au and Sn. In our tests it moved some heavy elements' by next to nothing, and Bi's in Bi₂Se₃ by over half."], "caution": "Some of these results are doubtful; see the notes after them.", "values": {"sites": {"La": {"Vzz_1e21_V_per_m2": 3.57, "asymmetry": 0.73, "isotope": "139La", "quadrupole_coupling_size_MHz": 17.8, "highest_NQR_line_MHz": 3.6}, "Rh": {"Vzz_1e21_V_per_m2": -2.35, "asymmetry": 0.0}, "Au1": {"Vzz_1e21_V_per_m2": -5.45, "asymmetry": 0.0, "Vzz_axis": "along c", "isotope": "197Au", "quadrupole_coupling_size_MHz": 72.0, "highest_NQR_line_MHz": 36.0}, "Au2": {"Vzz_1e21_V_per_m2": -4.17, "asymmetry": 0.22, "Vzz_axis": "along c (towards a neighbouring Sn)", "isotope": "197Au", "quadrupole_coupling_size_MHz": 55.1, "highest_NQR_line_MHz": 27.8}, "Sn1": {"Vzz_1e21_V_per_m2": -12.7, "asymmetry": 0.0}, "Sn2": {"Vzz_1e21_V_per_m2": -12.1, "asymmetry": 0.0}, "Sn3": {"Vzz_1e21_V_per_m2": -7.1, "asymmetry": 0.08}}}, "structure": {"cell": {"a": 4.621, "c": 11.183}, "sites": [["La", "2g", 0, 0.5, 0.2318], ["Rh", "1a", 0, 0, 0], ["Au", "1b", 0.5, 0.5, 0], ["Au", "2g", 0, 0.5, 0.6409], ["Sn", "1c", 0.5, 0.5, 0.5], ["Sn", "1d", 0, 0, 0.5], ["Sn", "2g", 0, 0.5, 0.8783]], "relaxed_in": "r²SCAN", "starting_structure": "a calculated one from the Alexandria database"}, "ground_state": {"method": "r²SCAN", "program": "dft", "energy_above_hull_meV_per_atom": 53, "magnetic_order": "none"}, "notes_on_the_results": {"notes": ["At Au1, a coarser mesh of k-points changes the gradient by 7%.", "By Löwdin's projections in the DFT code, Au1's d orbitals hold 9.60 electrons, and dxy + dx²−y² − (dxz + dyz)/2 − dz² is +0.01, with z along the axis of Vzz; Au2's d orbitals hold 9.61 electrons, and dxy + dx²−y² − (dxz + dyz)/2 − dz² is +0.01, with z along the axis of Vzz. These counts move charge from anions to cations, so they compare only between sites with like neighbours, and to about 0.03 electron. A positive imbalance makes Vzz more positive, but uneven p orbitals, which aren't counted, often outweigh it.", "The gradient at Au1 and Au2 is less sure than the known error says. Those of linear gold(I) were 11 to 38% too small, and those of square-planar gold(III) up to 1.9 mm/s off, most of all where the measured one is near zero.", "At La, Rh, Sn1, Sn2 and Sn3, a coarser mesh of k-points may change the gradient by up to a quarter, or by 0.04 × 10²¹ V/m² where it is small."]}, "run_times": {"this_property": ["r²SCAN single point with electric field gradients (10 atoms, 1,620 k-points): 2.3 min on 4 vCPUs (Intel Xeon).", "r²SCAN single point with electric field gradients on a coarser k-mesh as a check (10 atoms, 768 k-points): 72 s on 4 vCPUs (Intel Xeon).", "r²SCAN single point (10 atoms, 384 k-points): 34 s on 4 vCPUs (AMD EPYC).", "Together these used 16 vCPU-minutes."]}}